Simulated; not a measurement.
{"formula": "AgBePO4", "space_group": "I-4", "property": "electric field gradients and quadrupole couplings", "method": {"name": "r²SCAN", "program": "dft", "known_error": "In our tests on 74 crystals, 83 quadrupole couplings of various elements lay typically 10% from the measured ones, and within 25% four times in five, though small ones can be far off."}, "notes": ["The gradients are for atoms at rest. Vzz is the tensor's principal value of largest size. A coupling is the size of eQVzz/h, for the isotope's tabulated quadrupole moment Q (Stone, IAEA, INDC(NDS)-0833, 2021).", "The remaining notes are on the crystal's structure and ground state.", "r²SCAN puts Cu's and Ag's filled d levels too high, so such a compound's gap is typically 0.8 to 1.5 eV too narrow, and can close."], "caution": "The crystal's structure or ground state is in some doubt; see the notes after the results.", "values": {"sites": {"Ag": {"Vzz_1e21_V_per_m2": 5.92, "asymmetry": 0.0}, "Be": {"Vzz_1e21_V_per_m2": 0.0}, "P": {"Vzz_1e21_V_per_m2": -0.24, "asymmetry": 0.0}, "O": {"Vzz_1e21_V_per_m2": 9.25, "asymmetry": 0.4, "Vzz_axis": "towards a neighbouring P", "isotope": "17O", "quadrupole_coupling_size_MHz": 5.72, "highest_NQR_line_MHz": 1.67}}}, "structure": {"cell": {"a": 4.817, "c": 7.154}, "sites": [["Ag", "2a", 0, 0, 0], ["Be", "2b", 0, 0, 0.5], ["P", "2c", 0, 0.5, 0.25], ["O", "8g", 0.1077, 0.2593, 0.3715]], "relaxed_in": "r²SCAN", "starting_structure": "a calculated one from the Alexandria database"}, "ground_state": {"method": "r²SCAN", "program": "dft", "energy_above_hull_meV_per_atom": 32, "magnetic_order": "none"}, "notes_on_the_results": {"notes": ["By Löwdin's projections, O's p orbital along the axis of Vzz holds 1.53 electrons, and the two across it 1.78 each on average. These counts move charge from anions to cations, so they compare only between sites with like neighbours, and to about 0.03 electron. In our tests such counts followed large changes of a gradient, but not always those of about 10%.", "At Be, Vzz is under 0.005 in size, and is counted as zero.", "The remaining notes are on the crystal's structure and ground state.", "The crystal lies 32 meV per atom above another structure of this formula, in space group P2_1/c."]}, "run_times": {"this_property": ["r²SCAN single point with electric field gradients (7 atoms, 432 k-points): 12 s on 4 vCPUs (Intel Xeon).", "r²SCAN single point (7 atoms, 432 k-points): 25 s on 4 vCPUs (Intel Xeon).", "Together these used 2.5 vCPU-minutes."]}}